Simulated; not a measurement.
{"fragment": "TiI4", "formula": "TiI4", "covered_by": "H*, 24 in the cell, or 17.6 a nm²", "face": "C54-TiSi₂(111)", "about": "Part of a network of reactions for the thermal atomic layer deposition of TiSi2 on itself. The slab was cut from the crystal at rev-vdW-DF2's lattice (a = 4.805, b = 8.267, c = 8.541 Å), and is 6.9 Å thick, with its lowest 42% of atoms held and Si outermost. In rev-vdW-DF2 it had the lowest surface energy of 26 endings of 9 low-index faces that aren't polar, each in its smallest cell, at chemical potentials midway between those of the film's equilibria with its two neighbouring solids. In rev-vdW-DF2's tests of this slab with Cl, CO and an adatom, a finer k-mesh than the energies' moved an energy of adsorption by up to 0.01 eV (1.1%), a wider cell (where the site was the same) by 0.006 eV (0.5%), and more held layers by 0.04 eV (3.5%), where the percentages are of those energies' mean size. The film is taken to be this form of the crystal, though it may grow in another, or be amorphous.", "method": "Plane-wave PAW DFT in our DFT code. rev-vdW-DF2 made the structures and vibrations, from starts that learned potentials proposed, and r²SCAN+rVV10, optB88-vdW and RPBE are single points on those structures. optB88-vdW is close kin to rev-vdW-DF2, so their agreement shows little. RPBE has no dispersion, so it binds large fragments too weakly, to the slab and to each other. A star marks what is adsorbed. Energies are electronic, with no zero-point energy unless they say so. PET-MAD ran with D3 dispersion. The slab is Ti24Si48, with its lowest 30 atoms held, in a cell of 1.36 nm² by 27.5 Å, with a dipole correction. Its k-mesh is 2×2 shifted for structures and 3×3 for energies, which are extrapolated from a Gaussian smearing of 0.2 eV. Each energy had a search for lower electronic states. rev-vdW-DF2's also tested for a magnet, and the other methods have spin only where it found one. In a bond or a structure the slab's atoms are marked (s) and the layer's (l), and z is from the slab's highest atom under the layer alone. Atoms count as bonded within 1.22 times the sum of their covalent radii plus 0.1 Å, and hollows of different stacking aren't told apart. Wavenumbers are with the slab held still, so by the reduced mass the stretch of a bond to one of its atoms is too low, by up to about half where that atom is much the lighter. The layer is held still too, so the stretch of a heavy atom's bond to one of its light atoms can be several times too low. The layer's copies are spectators, and whatever the equation names is added to them. Every structure has that same count, which stay whole on the slab but are arranged anew, and its energy is taken against the layer alone, as its own search arranged it, which needn't be the lowest way. What is added can squeeze the spectators into the rest of a small cell, which can cost more than on a wide face at this coverage. Only a metal atom that is added, bare or in a complex, may bond to spectators, and not if one of its ligands is their like. Any other bond to one counts as another species, and so as another step. Whether such a layer would form, or last at a process's temperature, isn't tested here.", "the_layer_alone_in_rev-vdW-DF2": {"copies_by_their_bonds": {"H to 1 Si and 1 Ti": 13, "H to 1 Si": 8, "H to 2 Ti": 2, "H to 1 Si and 2 Ti": 1}, "it_rebuilds_the_face": "It moves atoms of the slab by up to about 1.5 Å."}, "known_errors": ["Against 9 binding energies of H, O and small molecules on Ru, Rh and Ir, derived from measurements, the mean absolute error was 0.33 eV (29% of the mean size) in rev-vdW-DF2, 0.49 (43%) in r²SCAN+rVV10, 0.33 (29%) in optB88-vdW and 0.29 (25%) in RPBE. In rev-vdW-DF2, all of them were too strong. RPBE's error is mostly that of NH₃ and two alkanes, which it binds too weakly or not at all. In rev-vdW-DF2, 7 differences between them of over 0.2 eV (0.61 on average) were 25% off, and 100% had the right sign. So rev-vdW-DF2 missed our pass mark (0.2 eV and 25%, with differences under 50% off and 85% right in sign). Trends between faces are barely tested. No measured case had a halogen, a precursor or a large ligand, or was on Mo or a compound.", "In all 26 whole reactions that were checked against tabulated enthalpies (of metal halides, carbonyls and RuO₄), all four methods put the way from the gaseous precursor to the film too far uphill, by a mean 1.6 to 1.9 eV a molecule (47% to 57% of the mean size). Their spread doesn't show this error, and how it's shared among the steps is unknown.", "That check is of clean faces. Among spectators only two values were checked, water's binding among O on Ru and CO's barrier to burning among O on Rh (with 0.44 of a layer, against the measured 0.5), and the mean absolute error was 0.18 eV (20% of the mean size) in rev-vdW-DF2, 0.33 (37%) in r²SCAN+rVV10, 0.18 (21%) in optB88-vdW and 0.27 (30%) in RPBE. These are too few for a pass.", "A lower arrangement may exist. A fragment that is no step's reactant has seldom had such a start.", "Of 161 random states and tops on covered faces, a search twice as long from another seed found one lower by over 0.1 eV for 29 (18%), by 1.12 eV at most, and only a higher one for 25. It found one for 1 of the 2 that had none.", "In 14 random cases with no spin in the narrower cells, VASP's r²SCAN+rVV10 gave the saddles' heights over their two ends within 0.008 eV of this program's on average (1.0% of their mean size), and 0.04 eV at worst."], "search": "The learned potential PET-MAD relaxed 112 starts, and then 144 changes to the lowest. The starts brought the free molecule down onto the layer or into a hole in it, or took its poses from the clean face, so a lower form may lie behind a barrier. Some were set aside, as it broke up (12 starts); one of the slab's atoms left its site (11 starts); two spectators came within bonding distance (1 start). Another learned potential relaxed the lowest again. DFT relaxed 5 of the proposed structures.", "reaction": "TiI4(g) → TiI4*", "its_energy_eV": {"covered": {"rev-vdW-DF2": -0.61, "r²SCAN+rVV10": -0.63, "optB88-vdW": -0.76, "RPBE": 0.54, "range": "1.30 eV, 205% of their mean size (0.15 eV without RPBE)", "signs": "differ, but only by RPBE's"}, "clean": {"rev-vdW-DF2": -1.5, "r²SCAN+rVV10": -1.43, "optB88-vdW": -1.44, "RPBE": 0.15}}, "rise_from_the_clean_face_eV": {"rev-vdW-DF2": 0.89, "r²SCAN+rVV10": 0.8, "optB88-vdW": 0.67, "RPBE": 0.39, "range": "0.50 eV, 73% of their mean size (0.22 eV without RPBE)", "signs": "agree"}, "entrance": "PET-MAD pressed the molecule through the layer onto the slab and lifted it off in several ways, and DFT relaxed only the highest point of the lowest one or two, with the height of its centre held and springs that keep its bonds from stretching far, which can raise it. A point whose layer then moved by over 0.8 Å is passed over, so the easiest way in may be lower. It lay 3.1 Å from the slab, and at -0.32 eV against the free molecule in rev-vdW-DF2. So no clear barrier over the gas was seen, but the potential may hide one further in. In rev-vdW-DF2 it takes 0.6 eV/Å to hold it there, so it's on a steep slope, and the top lies elsewhere. The layer moved by up to 0.6 Å in that relaxation, so a point further in may lie higher.", "in_rev-vdW-DF2": {"bonded": "it lies clear of the slab", "bonded_on_the_clean_face": "Ti to 2 Si; I to 1 Si and 1 Ti (×2); I to 1 Si", "bonds_to_the_slab_Å": "none, and the nearest contact is 3.77 Å", "own_bonds_Å": {"Ti1–I2": 2.58, "Ti1–I3": 2.56, "Ti1–I4": 2.58, "Ti1–I5": 2.58}, "bader_charge_e": -0.02, "bader_charges_e": {"Ti1": 1.55, "I2": -0.4, "I3": -0.37, "I4": -0.4, "I5": -0.4}, "work_function_eV": {"the_layer_alone": 4.68, "with_it": 4.94}, "wavenumbers_cm-1": "13 14 17 19 29 31 53 55 66 68 70 147 284 303 305", "to_the_nearest_spectators_Å": ["Ti1–H(l) 2.39", "I5–H(l) 3.12", "I5–H(l) 3.21"], "structure_Å": "Ti1 0.00 0.00 3.58; I2 -1.90 1.70 3.24; I3 0.10 -0.25 6.13; I4 2.36 0.86 2.99; I5 -0.51 -2.41 2.81; H(l) 0.06 0.07 1.19; H(l) -2.73 -3.94 1.24; H(l) 0.87 -3.51 0.13"}, "notes": ["TiI4* is bound differently on the clean face (Ti to 2 Si; I to 1 Si and 1 Ti (×2); I to 1 Si), so the two faces' values are of unlike states."], "doubts": ["Some of these results are doubtful; see the notes after them."], "notes_on_the_results": {"doubts": ["TiI4*, with the layer, moves an atom of the slab by about 1.47 Å, so it doesn't simply lie on the face as that was cut.", "On PET-MAD 18 of 112 starts of TiI4* broke up, so it may split where it reaches the slab, as most of those starts put it in a ready hole in the layer. Its state is only the lowest that stayed whole.", "In rev-vdW-DF2 2 of 5 starts of TiI4* on the clean face didn't stay as they were. The lowest of those became TiI3* + I*, 0.71 eV below the given state, which may be short-lived."]}, "run_times": ["a search for a fragment's layers with the learned potential PET-MAD (104 atoms): 2,263 s on 16 vCPUs (AMD EPYC).", "anneals by molecular dynamics, and relaxations with a learned potential, and not DFT (96 atoms): 98 s on one shared H100.", "relaxations with a learned potential, and not DFT, 2 runs (96 to 101 atoms): 1 s each on one shared H100.", "rev-vdW-DF2 relaxation of a slab in our DFT code, 9 runs (96 to 101 atoms): 48 to 195 s each on 16 vCPUs (AMD EPYC, Intel Xeon).", "rev-vdW-DF2 single point on a slab in our DFT code, with a search for lower electronic states, 7 runs (96 to 101 atoms): 20 to 560 s each on 16 vCPUs (AMD EPYC, Intel Xeon).", "a search for a fragment's poses with the learned potential PET-MAD (77 atoms): 637 s on 16 vCPUs (AMD EPYC).", "a search for a fragment's poses among spectators with the learned potential PET-MAD (101 atoms): 1,660 s on 16 vCPUs (AMD EPYC).", "r²SCAN+rVV10 single point on a slab in our DFT code, with a search for lower electronic states, 4 runs (96 to 101 atoms): 161 to 281 s each on 16 vCPUs (AMD EPYC, Intel Xeon).", "optB88-vdW single point on a slab in our DFT code, with a search for lower electronic states, 4 runs (96 to 101 atoms): 31 to 98 s each on 16 vCPUs (AMD EPYC, Intel Xeon).", "RPBE single point on a slab in our DFT code, with a search for lower electronic states, 4 runs (96 to 101 atoms): 43 to 101 s each on 16 vCPUs (Intel Xeon).", "rev-vdW-DF2 force constants of an adsorbate by finite differences in our DFT code (101 atoms): 318 s on 16 vCPUs (AMD EPYC).", "rev-vdW-DF2 relaxation with a molecule's height held in our DFT code, with the learned potential PET-MAD choosing the steps, 2 runs (101 atoms): 120 to 244 s each on 16 vCPUs (AMD EPYC, Intel Xeon)."]}